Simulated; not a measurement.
{"formula": "Y5Sb4As", "space_group": "I4/mmm", "property": "band gap", "method": {"name": "HSE06, without phonons or spin–orbit coupling, but for the values that name the coupling", "program": "dft", "known_error": "In our tests HSE06 closed several narrow gaps, of up to 0.3 eV, and an optical one of 0.75 eV. A zero can also be false where the real crystal has a lower symmetry."}, "values": {"band_gap_eV": 0.0, "band_gap_with_spin_orbit_eV": 0.0}, "structure": {"cell": {"a": 4.325, "c": 30.535}, "sites": [["Y", "2a", 0, 0, 0], ["Y", "4e", 0, 0, 0.2002], ["Y", "4e", 0, 0, 0.4049], ["Sb", "4e", 0, 0, 0.0993], ["Sb", "4e", 0, 0, 0.3018], ["As", "2b", 0, 0, 0.5]], "relaxed_in": "r²SCAN+rVV10", "starting_structure": "a calculated one from the Alexandria database"}, "ground_state": {"method": "r²SCAN+rVV10", "program": "dft", "energy_above_hull_meV_per_atom": 25, "band_gap_eV": 0.0, "band_gap_with_spin_orbit_eV": 0.0, "magnetic_order": "none"}, "notes_on_the_results": {"notes": ["When HSE06 is made self-consistent with spin–orbit coupling, there is still no gap."]}, "run_times": {"this_property": ["HSE06 single point with band energies (10 atoms, 49 k-points, bands at 5 k-points): 23 s on 16 vCPUs (AMD EPYC).", "r²SCAN+SOC single point with band energies (10 atoms, 128 k-points, with a search for the band edges over many further k-points): 19 s on 16 vCPUs (AMD EPYC).", "HSE06+SOC single point with band energies (10 atoms, 49 k-points, bands at 3 k-points): 2.1 min on 32 vCPUs (AMD EPYC).", "r²SCAN single point, 2 runs (10 atoms): 9 s (49 k-points) and 22 s (324 k-points) on 4 vCPUs (AMD EPYC).", "r²SCAN single point with band energies (10 atoms, 243 k-points, bands at 91 k-points): 13 s on 16 vCPUs (AMD EPYC).", "Together these used 84 vCPU-minutes."]}}